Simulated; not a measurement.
{"formula": "Mg4NiAu2", "space_group": "R-3m", "property": "optical response and colour of a metal", "method": {"name": "r²SCAN", "program": "dft", "known_error": "In our tests on 21 metals, its reflectance near 633 nm missed the measured one by 4 percentage points in the median, but by 19 to 28 in copper, TiN and AuAl₂, and in an earlier test by 38 in VN."}, "notes": ["The spectrum is that of independent particles, without local fields or spin–orbit coupling. The free electrons' damping isn't calculated, but taken as 0.1 eV. The transitions between bands are smeared by 0.1 eV, and their lifetimes, which would smooth peaks and dips, are left out.", "A reflectance is a flat surface's at normal incidence, and the colour is that of its mirror reflection in daylight. They and ε are means over polarisations. The film is free-standing and has that mean ε, and the sunlight is AM1.5G. The sphere is far smaller than the wavelength, and a value for a range is a mean over photon energy. The dip is the lowest clear local minimum from 390 to 750 nm, and its place is only rough.", "r²SCAN puts the filled d bands of Au too high, so any transitions from them begin too low, in a true metal by some tenths of an eV.", "The lowest plasmon is taken as the first energy at which ε₁ rises through zero with an ε₂ under 2, or under 5 if that zero is sharp. The strongest peak of energy loss can lie far higher. Over 8 eV ε₁ often grazes zero, so the plasmon can be many eV wide, and another zero could have counted. Its energy hasn't been tested against measurement."], "values": {"unscreened_plasma_energy_of_free_electrons_eV": 5.2, "least_unscreened_plasma_energy_over_polarisations_eV": 4.36, "polarisation_of_plasmon_and_onset": "across c", "lowest_plasmon_eV": 9.31, "interband_onset_eV": null, "reflectance_percent": {"450 nm": 65, "550 nm": 59, "633 nm": 68, "650 nm": 70}, "permittivity_at_633_nm": {"ε1": -12, "ε2": 15}, "dip_in_reflectance": {"wavelength_nm": 550, "reflectance_percent": 59}, "interband_ε2": {"0.5 eV": 56, "0.75 eV": 36, "1 eV": 43, "1.25 eV": 46, "1.5 eV": 26, "2 eV": 14, "3 eV": 10, "5 eV": 4.2}, "plasmonic_quality_−ε1/ε2_at_633_nm": 0.8, "colour_CIELAB": {"L*": 83, "a*": 5, "b*": -3, "C*": 6}, "sunlight_absorbed_by_an_opaque_piece_percent": 31, "daylight_through_a_10_nm_film_percent": 26, "width_of_hyperbolic_range_eV": 0.0, "absorption_of_a_small_sphere_in_water_um2_per_um3": {"400 to 700 nm": 16, "700 to 1350 nm": 3.7}, "mean_interband_ε2_from_800_to_2500_nm": 40}, "structure": {"cell": {"a": 4.473, "c": 21.796}, "sites": [["Mg", "6c", 0, 0, 0.1262], ["Mg", "6c", 0, 0, 0.3767], ["Ni", "3a", 0, 0, 0], ["Au", "6c", 0, 0, 0.2533]], "relaxed_in": "r²SCAN", "starting_structure": "a calculated one from the Alexandria database"}, "ground_state": {"method": "r²SCAN", "program": "dft", "energy_above_hull_meV_per_atom": 31, "magnetic_order": "none"}, "notes_on_the_results": {"notes": ["The free electrons' plasma energy is 5.20 eV (5.6 across c and 4.4 along c). The plasmon is given for light polarised across c, where the crystal conducts best. With the transitions between bands, the lowest plasmon lies at 9.31 eV, where that polarisation's ε₁ rises through zero and ε₂, with the free electrons' part, is 1.5.", "Up to 8 eV, the mean ε₂ of the transitions between bands has local peaks of 62 at 0.4 eV, 54 at 1.1 eV and 4.2 at 5.1 eV. For light polarised across c, the ε₂ of the transitions between bands is already over 1 at 0.3 eV, the lowest energy that is looked at, so no onset is given. A clear window, in which it stays under 1 just above the plasmon, is looked for only where the plasmon lies under 5 eV.", "At 633 nm, depending on the polarisation, it reflects 69% across c and 66% along c, a contrast of 3 points.", "Between 0.5 and 5 eV, a small sphere of it in water absorbs with its most prominent peak at 4.32 eV, where its cross-section for each volume is 157 μm² per μm³ and ε is −3.5 + 2.9i for the polarisation that absorbs most. The sphere's plasmon needs ε₁ near −3.5 and a small ε₂.", "From 0.78 eV to 1.08 eV, ε₁ is negative for one polarisation and positive for another. But to count as hyperbolic it has to be larger in size than ε₂ in both, and no such range is 0.05 eV wide. Within that stretch it comes nearest at 0.96 eV, where ε is −7.0 + 38i across c and 6.1 + 52i along c."]}, "run_times": {"this_property": ["r²SCAN single point with independent-particle optics (7 atoms, 500 k-points, 92 bands, k·p interpolation between the k-points): 54 s on 4 vCPUs (AMD EPYC)."]}}